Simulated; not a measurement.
{"step": "SiIN(CH3)2* → SiN(CH3)2* + I*", "face": "tetragonal MoSi₂(110)", "about": "Part of a network of reactions for the thermal atomic layer deposition of MoSi2 on itself. The slab was cut from the crystal at rev-vdW-DF2's lattice (a = 3.215, c = 7.867 Å), and is 6.8 Å thick, with its lowest 50% of atoms held and Mo and Si outermost. In rev-vdW-DF2 its surface energy is 8% above that of the lowest face that was tried, (112), at chemical potentials midway between those of the film's equilibria with its two neighbouring solids. In rev-vdW-DF2's tests of this slab with Cl, CO and an adatom, a finer k-mesh than the energies' moved an energy of adsorption by up to 0.005 eV (0.2%), a wider cell (where the site was the same) by 0.007 eV (0.3%), and more held layers by 0.04 eV (2.1%), where the percentages are of those energies' mean size. The film is taken to be this form of the crystal, though it may grow in another, or be amorphous.", "method": "Plane-wave PAW DFT in our DFT code. rev-vdW-DF2 made the structures and vibrations, from starts that learned potentials proposed, and r²SCAN+rVV10, optB88-vdW and RPBE are single points on those structures. optB88-vdW is close kin to rev-vdW-DF2, so their agreement shows little, and RPBE has no dispersion, so it binds large fragments too weakly. A star marks what is adsorbed. Each fragment is alone in its cell on a clean face, where a film that grows is crowded and rough. Energies are electronic, with no zero-point energy unless they say so. The slab is Mo28Si56, with its lowest 42 atoms held, in a cell of 1.25 nm² by 25 Å, with a dipole correction. Its k-mesh is 2×2 shifted for structures and 3×3 for energies, which are extrapolated from a Gaussian smearing of 0.2 eV. Each energy had a search for lower electronic states. rev-vdW-DF2's also tested for a magnet, and the other methods have spin only where it found one. Wavenumbers are with the slab held still, so by the reduced mass the stretch of a bond to one of its atoms is too low, by up to about half where that atom is much the lighter. Reactants and products are each at their lowest found, and apart, from runs that aren't among those timed here. Atoms count as bonded within 1.22 times the sum of their covalent radii plus 0.1 Å, and hollows of different stacking aren't told apart.", "search": "The learned potential PET-MAD began 18 scans and 40 guesses with the bonds half made, and refined the lowest, which it also tried at 24 other places. Another learned potential climbed from 32 copies of the lowest tops. DFT tried 4 of the lowest paths, and a lower one may exist. Moves between sites and conformers are taken to be faster than the step. One calculator jumped between all these structures, which is the likely cause of any warning on its trajectory's energy.", "known_errors": ["Against 15 barriers of small molecules on Ru, Rh, Ir and NiAl, derived from measurements (three are those of functionals that match molecular beams, one of them RPBE), the mean absolute error was 0.41 eV (46% of the mean size) in rev-vdW-DF2, 0.50 (55%) in r²SCAN+rVV10, 0.35 (39%) in optB88-vdW and 0.16 (18%) in RPBE. On average rev-vdW-DF2 put the 7 from the gas 0.56 eV (77%) too low, the 5 splittings on the surface 0.29 eV (31%) too low and the 3 recombinations 0.28 eV (22%) too high. In rev-vdW-DF2, 29 differences between them of over 0.2 eV (0.87 on average) were 58% off, and 86% had the right sign. So rev-vdW-DF2 missed our pass mark (0.2 eV and 25%, with differences under 50% off and 85% right in sign). RPBE met it. Trends between faces are barely tested. No measured case had a halogen, a precursor or a large ligand, or was on Mo or a silicide.", "A random 162 steps were searched again on PET-MAD alone, about three times as hard and from another seed. In rev-vdW-DF2 its top was over 0.1 eV lower (about 14% of a typical barrier) in 24, and that much higher in 11. Only 10 of the lower ones were converged saddles that lead to the products, and those were at most 0.5 eV lower.", "As a test of the program alone, VASP made r²SCAN+rVV10 single points on the same structures for 1099 steps of smaller fragments without spin. Its barriers differed from our DFT code's by a mean 0.004 eV (0.6% of their mean size), and by at most 0.03."], "outcome": "The top is a saddle that was converged on DFT's forces, with a negative curvature along its mode. DFT relaxations from its two sides gave the structures before and after it. Those could stop at 0.05 eV/Å, so either may be a shelf and no true minimum.", "top_above_the_reactants_eV": {"rev-vdW-DF2": 0.12, "r²SCAN+rVV10": 0.04, "optB88-vdW": 0.13, "RPBE": -0.22, "range": "0.35 eV, 275% of their mean size (0.09 eV without RPBE)"}, "reaction_energy_eV": {"rev-vdW-DF2": -0.07, "r²SCAN+rVV10": -0.16, "optB88-vdW": -0.07, "RPBE": -0.16, "range": "0.09 eV, 78% of their mean size (0.09 eV without RPBE)", "signs": "agree"}, "rates": {"about": "By transition-state theory, at kT/h over the highest in free energy of the top and the two sides, with no tunnelling, diffusion or count of equivalent paths. Where two fragments meet, a constant is per site, and is to be multiplied by both coverages. The adsorbate's atoms vibrate harmonically on a rigid slab, with imaginary modes and those under 50 cm⁻¹ raised to that, which understates the entropy of what is loosely bound.", "°C": [200, 300, 400], "forward": {"rev-vdW-DF2_zero_point_change_to_the_top_eV": -0.03, "rev-vdW-DF2_prefactor_over_the_top_at_300_°C_per_s": "6.9e+13", "log10_rate_constant_per_s": {"rev-vdW-DF2": [12.8, 13.0, 13.1], "r²SCAN+rVV10": [13.0, 13.1, 13.1], "optB88-vdW": [12.7, 13.0, 13.1], "RPBE": [13.0, 13.1, 13.1], "range": [0.3, 0.1, 0.0], "range_without_RPBE": [0.3, 0.1, 0.0]}}, "backward": {"rev-vdW-DF2_zero_point_change_to_the_top_eV": -0.03, "rev-vdW-DF2_prefactor_over_the_top_at_300_°C_per_s": "6.5e+13", "log10_rate_constant_per_s": {"rev-vdW-DF2": [12.1, 12.4, 12.6], "r²SCAN+rVV10": [11.3, 11.7, 12.0], "optB88-vdW": [12.0, 12.3, 12.6], "RPBE": [11.3, 11.7, 11.9], "range": [0.8, 0.7, 0.7], "range_without_RPBE": [0.8, 0.7, 0.6]}}}, "in_rev-vdW-DF2": {"apart": {"SiIN(CH3)2*": "N to 1 Mo; Si to 1 Mo and 2 Si; I to 1 Mo", "SiN(CH3)2*": "N to 1 Mo; Si to 2 Mo and 2 Si", "I*": "I to 1 Mo"}, "along_the_path": {"before": {"eV_against_the_top_on_the_structures_mesh": 0.0, "parting_Si10–I11_Å": 3.03, "bonded": "Si to 1 Mo and 2 Si; I to 1 Mo"}, "top": {"eV_against_the_top_on_the_structures_mesh": 0.0, "parting_Si10–I11_Å": 3.19, "bonded": "Si to 1 Mo and 2 Si; I to 1 Mo"}, "after": {"eV_against_the_top_on_the_structures_mesh": -0.13, "parting_Si10–I11_Å": 3.88, "bonded": "Si to 2 Mo and 2 Si; I to 1 Mo"}}, "at_the_top": {"bonds_to_the_slab_Å": {"Si10–Si(s)": [2.35, 2.56], "Si10–Mo(s)": [2.49], "I11–Mo(s)": [2.84]}, "own_bonds_Å": {"C1–N5": 1.46, "N5–C6": 1.45, "N5–Si10": 1.72}, "bader_charge_e": -0.33, "bader_charges_e": {"C1": 0.34, "N5": -1.45, "C6": 0.34, "Si10": 0.79, "I11": -0.4}, "work_function_eV": {"clean": 4.45, "with_it": 4.32}, "d_band_centre_of_the_bonded_atoms_when_clean_eV": -0.11, "largest_move_of_a_slab_atom_Å": 0.18, "wavenumbers_cm-1": "32 40 50 56 76 87 108 146 164 200 205 267 320 385 678 967 1047 1071 1115 1157 1262 1391 1414 1418 1429 1439 1459 2865 2867 2933 2938 2999 3012", "structure_Å": "C1 0.00 0.00 3.77; H2 0.34 0.94 3.31; H3 -0.03 0.13 4.86; H4 0.75 -0.78 3.52; N5 -1.32 -0.36 3.26; C6 -1.85 -1.60 3.81; H7 -1.90 -1.55 4.91; H8 -1.20 -2.46 3.53; H9 -2.86 -1.79 3.42; Si10 -1.93 0.40 1.85; I11 -5.01 0.49 2.70; Si(s) -0.49 -0.60 0.00; Si(s) -3.20 -0.20 -0.03; Mo(s) -1.40 1.93 -0.04; Mo(s) -5.69 0.43 -0.06"}}, "notes": ["In RPBE the top lies below the reactants or the products, so the barrier is only the rise to the higher of those."], "doubts": ["Some of these results are doubtful; see the notes after them."], "notes_on_the_results": {"doubts": ["On a rigid slab the saddle has no imaginary mode, so its lowest one is left out of the rates."]}, "run_times": ["a search for a fragment's poses with the learned potential PET-MAD (95 atoms): 754 s on 16 vCPUs (AMD EPYC).", "a search for a step's saddles with the learned potential PET-MAD (95 atoms): 510 s on 16 vCPUs (AMD EPYC).", "rev-vdW-DF2 search for a saddle and its ends in our DFT code, with the learned potential PET-MAD choosing the steps, 2 runs (95 atoms): 198 to 1,913 s each on 16 vCPUs (AMD EPYC, Intel Xeon).", "rev-vdW-DF2 relaxation of a slab in our DFT code (84 atoms): 23 s on 16 vCPUs (AMD EPYC).", "rev-vdW-DF2 single point on a slab in our DFT code, with a search for lower electronic states, 3 runs (84 to 95 atoms): 23 to 313 s each on 16 vCPUs (AMD EPYC).", "r²SCAN+rVV10 single point on a slab in our DFT code, with a search for lower electronic states, 2 runs (84 to 95 atoms): 89 to 533 s each on 16 vCPUs (AMD EPYC, Intel Xeon).", "optB88-vdW single point on a slab in our DFT code, with a search for lower electronic states, 2 runs (84 to 95 atoms): 34 to 64 s each on 16 vCPUs (AMD EPYC).", "RPBE single point on a slab in our DFT code, with a search for lower electronic states, 2 runs (84 to 95 atoms): 36 to 37 s each on 16 vCPUs (AMD EPYC).", "searches for saddles and their ends with a learned potential, and not DFT (95 atoms): 28 s on one shared H100.", "rev-vdW-DF2 force constants of an adsorbate by finite differences in our DFT code, 2 runs (95 atoms): 527 to 882 s each on 16 vCPUs (AMD EPYC, Intel Xeon)."]}